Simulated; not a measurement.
{"formula": "WCo2Ir", "space_group": "Ama2", "property": "a calculation that gave no result", "of": {"calculation": "magnetocrystalline anisotropy", "settings": {"functional": "r2SCAN", "self-consistent": false}}, "method": {"name": "magnetocrystalline anisotropy, for the crystal as relaxed in r²SCAN", "program": "dft"}, "notes": ["The remaining notes are on the crystal's structure and ground state.", "r²SCAN puts the magnetic metals Cr, Fe and Co too low in energy beside many of their compounds, so one that has been made can seem unstable, most of all where that element is among its competing phases.", "r²SCAN can give a metal moments that are too large, or that the real one lacks, and can choose the wrong order."], "caution": "The crystal's structure or ground state is in some doubt; see the notes after the results.", "structure": {"cell": {"a": 4.243, "b": 9.183, "c": 5.214}, "sites": [["W", "4b", 0.25, 0.1688, 0], ["Co", "4b", 0.25, 0.1636, 0.4871], ["Co", "4b", 0.25, 0.4188, 0.7442], ["Ir", "4b", 0.25, 0.4132, 0.2357]], "relaxed_in": "r²SCAN", "starting_structure": "a calculated one from the Open Quantum Materials Database"}, "ground_state": {"method": "r²SCAN", "program": "dft", "energy_above_hull_meV_per_atom": 85, "magnetic_order": "antiferromagnetic", "kind_of_order_is_decided_in_this_method": false}, "notes_on_the_results": {"notes": ["The anisotropy is not settled, since the spins' response to spin–orbit coupling comes out unstable. An unstable response may be the method's fault, or the calculated collinear order may be no minimum.", "The remaining notes are on the crystal's structure and ground state.", "Another structure of this formula, one from OQMD in space group Cmcm, lies 35 meV per atom below the crystal.", "The magnetic order is undecided, since the lowest states are too close to rank with confidence.", "In its magnetic order, a distortion strains the crystal by up to 0.3%, which is averaged out in the structure that is given."]}, "run_times": {"this_calculation": ["r²SCAN single point with force-theorem magnetic anisotropy, stopped by an error, 3 runs (16 atoms, 192 k-points, spin-polarised): 3.5 to 9.0 min each on 16 vCPUs (Intel Xeon), summing to 17 min."]}}